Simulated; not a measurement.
{"formula": "ScMg3Ag", "space_group": "Pnma", "property": "electric field gradients and quadrupole couplings", "method": {"name": "r²SCAN", "program": "dft", "known_error": "In our tests on 74 crystals, none a known magnet or with a U, 83 quadrupole couplings lay typically 10% from the measured ones, but small ones can be far off, and in four salts with nearly degenerate d orbitals Fe's Mössbauer splittings were mostly 1.6 to 3 times too large."}, "notes": ["The gradients are for atoms at rest. Vzz is the tensor's principal value of largest size. A coupling is the size of eQVzz/h, for the isotope's tabulated quadrupole moment Q (Stone, IAEA, INDC(NDS)-0833, 2021). A site's number counts its element's sites in the structure's order.", "The gradients are those of the magnetic state, whose order, uneven filling of the orbitals or slight distortion can give a site a gradient or an asymmetry that the structure's symmetry forbids. Where it makes a site's atoms differ, the largest is given. An NQR line leaves out the hyperfine field of that order, which would split it."], "caution": "Some of these results are doubtful; see the notes after them.", "values": {"sites": {"Sc": {"Vzz_1e21_V_per_m2": 2.08, "asymmetry": 0.98, "isotope": "45Sc", "quadrupole_coupling_size_MHz": 11.1, "highest_NQR_line_MHz": 2.13}, "Mg1": {"Vzz_1e21_V_per_m2": -0.73, "asymmetry": 0.11, "isotope": "25Mg", "quadrupole_coupling_size_MHz": 3.51, "highest_NQR_line_MHz": 1.05}, "Mg2": {"Vzz_1e21_V_per_m2": -0.73, "asymmetry": 0.21, "isotope": "25Mg", "quadrupole_coupling_size_MHz": 3.51, "highest_NQR_line_MHz": 1.04}, "Mg3": {"Vzz_1e21_V_per_m2": -1.29, "asymmetry": 0.19, "isotope": "25Mg", "quadrupole_coupling_size_MHz": 6.19, "highest_NQR_line_MHz": 1.84}, "Ag": {"Vzz_1e21_V_per_m2": 5.02, "asymmetry": 0.5}}}, "structure": {"cell": {"a": 9.689, "b": 3.303, "c": 13.363}, "sites": [["Sc", "4c", 0.1488, 0.25, 0.0286], ["Mg", "4c", 0.0903, 0.25, 0.4292], ["Mg", "4c", 0.3684, 0.25, 0.3199], ["Mg", "4c", 0.3828, 0.25, 0.7368], ["Ag", "4c", 0.1341, 0.25, 0.6372]], "relaxed_in": "r²SCAN", "starting_structure": "a calculated one from the Alexandria database"}, "ground_state": {"method": "r²SCAN", "program": "dft", "energy_above_hull_meV_per_atom": 37, "magnetic_order": "ferromagnetic", "kind_of_order_is_decided_in_this_method": false}, "notes_on_the_results": {"notes": ["At Mg1, Mg2, Mg3 and Ag, a coarser mesh of k-points may change the gradient by up to a quarter, or by 0.04 × 10²¹ V/m² where it is small.", "Where the asymmetry is near 1, Vzz's sign and axis say little.", "The remaining notes are on the crystal's structure and ground state.", "The magnetic order is undecided, since the lowest states are too close to rank with confidence. DFT often gives a metal weak moments that the real one lacks, so this one's may not be real."]}, "run_times": {"this_property": ["r²SCAN single point with electric field gradients, 2 runs (20 atoms, spin-polarised): 38 s (216 k-points) and 2.9 min (450 k-points) on 16 vCPUs."]}}